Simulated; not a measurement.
{"formula": "LaCu10In", "space_group": "Pmmm", "property": "optical response and colour of a metal", "method": {"name": "r²SCAN", "program": "our DFT code", "known_error": "In our tests on 21 metals, its reflectance near 633 nm missed the measured one by 4 percentage points in the median, but by 19 to 28 in copper, TiN and AuAl₂, and in an earlier test by 38 in VN."}, "notes": ["The spectrum is that of independent particles, without local fields or spin–orbit coupling. The free electrons' damping isn't calculated, but taken as 0.1 eV. The transitions between bands are smeared by 0.1 eV, and their lifetimes, which would smooth peaks and dips, are left out.", "A reflectance is a flat surface's at normal incidence, and the colour is that of its mirror reflection in daylight. They and ε are means over polarisations. The film is free-standing and has that mean ε, and the sunlight is AM1.5G. The sphere is far smaller than the wavelength, and a value for a range is a mean over photon energy.", "r²SCAN puts the filled d bands of Cu too high, so any transitions from them begin too low, in a true metal by some tenths of an eV. r²SCAN misplaces the f levels of La, so the transitions from or to them are unreliable.", "The lowest plasmon is taken as the first energy at which ε₁ rises through zero with an ε₂ under 2, or under 5 if that zero is sharp. The strongest peak of energy loss can lie far higher. Over 8 eV ε₁ often grazes zero, so the plasmon can be many eV wide, and another zero could have counted. Its energy hasn't been tested against measurement."], "values": {"unscreened_plasma_energy_of_free_electrons_eV": 4.74, "least_unscreened_plasma_energy_over_polarisations_eV": 4.33, "polarisation_of_plasmon_and_onset": "along a", "lowest_plasmon_eV": 10.77, "interband_onset_eV": null, "reflectance_percent": {"450 nm": 57, "550 nm": 60, "633 nm": 68, "650 nm": 69}, "permittivity_at_633_nm": {"ε1": -12, "ε2": 15}, "interband_ε2": {"0.5 eV": 99, "0.75 eV": 76, "1 eV": 55, "1.25 eV": 34, "1.5 eV": 23, "2 eV": 14, "3 eV": 10, "5 eV": 5.6}, "plasmonic_quality_−ε1/ε2_at_633_nm": 0.81, "colour_CIELAB": {"L*": 83, "a*": 4, "b*": 5, "C*": 6}, "sunlight_absorbed_by_an_opaque_piece_percent": 30, "daylight_through_a_10_nm_film_percent": 30, "width_of_hyperbolic_range_eV": 0.0, "absorption_of_a_small_sphere_in_water_um2_per_um3": {"400 to 700 nm": 20, "700 to 1350 nm": 3.4}, "mean_interband_ε2_from_800_to_2500_nm": 54}, "structure": {"cell": {"a": 4.1, "b": 4.957, "c": 8.643}, "sites": [["La", "1a", 0, 0, 0], ["Cu", "1d", 0.5, 0, 0.5], ["Cu", "1f", 0.5, 0.5, 0], ["Cu", "2q", 0, 0, 0.3473], ["Cu", "2r", 0, 0.5, 0.1891], ["Cu", "4v", 0.5, 0.25, 0.2544], ["In", "1g", 0, 0.5, 0.5]], "relaxed_in": "r²SCAN", "starting_structure": "a calculated one from the Alexandria database"}, "ground_state": {"method": "r²SCAN", "program": "our DFT code", "energy_above_hull_meV_per_atom": 84, "magnetic_order": "none"}, "repeats": [{"of": "a metal's optical spectrum", "report": ["Where the record gives no value, any figure that this repeat has for it isn't a value either.", "Optical spectrum by independent particles, in VASP with r²SCAN, on the structure that r²SCAN relaxed in our DFT code, without local fields or spin–orbit coupling. It takes from our DFT code what the highest bands add to ε₁. The free electrons' damping isn't calculated, but taken as 0.1 eV. VASP smears the transitions by 0.25 eV, against 0.1 in our DFT code, so more of the lowest ones' absorption can show at 0.5 eV.", "The free electrons' plasma energy is 4.60 eV (5.2 along a, 4.4 along b and 4.1 along c). The plasmon is given for light polarised along a, where the crystal conducts best. With the other transitions, the lowest plasmon lies at 10.67 eV, where that polarisation's ε₁ rises through zero and ε₂, with the free electrons' part, is 1.7.", "The transitions between bands give a mean ε₂ of 115 at 0.5 eV, 56 at 1 eV, 14 at 2 eV, 10 at 3 eV and 5.6 at 5 eV. For light polarised along a, their ε₂ is already over 1 at 0.3 eV, the lowest energy that is looked at, so no onset is given. A clear window, in which it stays under 1 just above the plasmon, is looked for only where the plasmon lies under 5 eV.", "At 633 nm (1.96 eV) the mean ε is −12 + 15i, so that −ε₁/ε₂ is 0.77, and a flat surface reflects 68%, as a mean over polarisations. By axis it reflects 67% along a, 66% along b and 70% along c, a contrast of 4 points.", "It reflects 57% at 450 nm, 61% at 550 nm and 69% at 650 nm. In daylight that is a lightness L* of 83, with a* = 2 (red is positive and green negative) and b* = 5 (yellow is positive and blue negative), for a chroma of 5.", "An opaque piece absorbs 30% of sunlight (AM1.5G), and a free film 10 nm thick, with its ε averaged over directions, would pass 29% of daylight.", "A sphere of it in water, far smaller than the wavelength, has a cross-section for absorption, in μm² for each μm³, of 20 from 400 to 700 nm and 3.5 from 700 to 1350 nm, as means over photon energy. It has no strong, clear peak between 0.5 and 5 eV, but rises to 85 by 5 eV. The sphere's plasmon needs ε₁ near −3.5 and a small ε₂.", "From 800 to 2500 nm the transitions between bands give a mean ε₂ of 58. Within that range their ε₂ is 115 at 0.5 eV, 81 at 0.75 eV, 56 at 1 eV, 35 at 1.25 eV and 23 at 1.5 eV.", "Between 0.3 and 8 eV, ε₁ has opposite signs for two polarisations over no range that is 0.05 eV wide, so it isn't hyperbolic.", "These values are from the mean of the spectra on several k-meshes, whose plasma energies are 4.5, 4.6 and 4.7 eV."]}], "notes_on_the_results": {"notes": ["The free electrons' plasma energy is 4.74 eV (5.4 along a, 4.4 along b and 4.3 along c). The plasmon is given for light polarised along a, where the crystal conducts best. With the transitions between bands, the lowest plasmon lies at 10.77 eV, where that polarisation's ε₁ rises through zero and ε₂, with the free electrons' part, is 1.7.", "For light polarised along a, the ε₂ of the transitions between bands is already over 1 at 0.3 eV, the lowest energy that is looked at, so no onset is given. A clear window, in which it stays under 1 just above the plasmon, is looked for only where the plasmon lies under 5 eV.", "At 633 nm, depending on the polarisation, it reflects 67% along a, 68% along b and 71% along c, a contrast of 4 points.", "The absorption of a small sphere of it in water has no strong, clear peak between 0.5 and 5 eV, but rises to 86 μm² per μm³ by 5 eV. The sphere's plasmon needs ε₁ near −3.5 and a small ε₂."]}, "run_times": {"this_property": ["Our DFT code, r²SCAN single point with independent-particle optics (12 atoms, 336 k-points, 168-point k-mesh for the optics, 176 bands, k·p interpolation between the k-points): 4.0 min on 4 vCPUs (Intel Xeon)."]}}